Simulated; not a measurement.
{"step": "Si–H + H in a bond of the channel → bare Si + H₂, in a cell of charge −1", "site": "a dangling bond on Si, backed by two O and one Si", "place": "0.9 Å into the amorphous SiO₂ from interface 1, Si(001) under SiO₂", "stack": "SiO₂ on Si(001) (model 2)", "series": ["H that takes the H off one passivated site (at H134, a dangling bond on Si, backed by two O and one Si) in a stack of SiO₂ on Si(001) (model 2), by that H", "the step X–H + H in a bond of the channel → bare X + H₂, in a cell of charge −1 (X is the site's own atom), at the dangling bonds in a stack of SiO₂ on Si(001) (model 2)"], "model": "The clean cell has 257 atoms and is 12.2 × 12.2 Å in the plane. It repeats 18 Å of Si and 12 Å of amorphous SiO₂, with no vacuum. In the plane the Si has r²SCAN's lattice constant (a = 5.444 Å). The film is one small, fully bonded network of about 2.2 g/cm³, which stands in for the glass. The channel's atoms with one, two and three bonds to O number 5, 4 and 3 at interface 1, and 3, 4 and 5 at interface 2. The cell is one of 48 networks that were annealed by switching bonds under a model of springs, with six H atoms on chosen sorts of site. The learned potential PET-MAD relaxed the lowest, and r²SCAN chose among eight for a low energy, a clean gap, a small field in the channel and a usual density. The cell was aged until 47 anneals and pushes with PET-MAD proposed nothing that r²SCAN put 0.01 eV lower. r²SCAN then relaxed its atoms and its period. A real interface has many local structures, and this is only one.", "method": "Plane-wave PAW DFT in our DFT code, with waves that fade out about a cutoff of 510 eV and end at 561, the one k-point (¼, ¼, ¼) and 0.01 eV of Gaussian smearing. A model of springs sketched routes for this step, with its possible partners and the sides from which they meet. PET-MAD and another learned potential followed those, and proposed 2 routes. The meta-GGA r²SCAN took a single point at each one's top, and relaxed the ends of the lowest 1, with all atoms free in a fixed lattice. It ran a climbing-image nudged elastic band of five inner images on 1 of them. The screened hybrid HSE06 then relaxed that route's ends and band again. The values in the double range-separated hybrid HISS are single points on HSE06's structures. A charge's periodic images are removed by this study's own solution of Komsa and Pasquarello's model for layered dielectrics. A band edge is the bulk's in the same functional, lined up by the potential in its layer. Every functional's start, top and end were solved with a search for lower electronic states. This is one step at one site of one model, and another mechanism can be lower. The energies have no vibrations, tunnelling or temperature.", "known_errors": "Against 10 measured activation energies of H₂'s reaction with dangling bonds and of the H's loss, with zero-point terms, HSE06 was 0.35 eV off on average (16% of their size). That missed our marks, but beat predicting no change between like cases. The others' mean misses were: HISS 0.36 eV (17%), r²SCAN 0.39 eV (18%). At the Si and Ge of a channel, its barriers counted from H₂ in the gas were on average 0.33 eV too low (21%), and its energies to free an H atom 0.48 eV too high (18%). Some of the measured barriers count from H₂ dissolved in the oxide, which could move that first error by 0.1 eV (6%) either way. Those are all in Si, SiGe, SiC or SiO₂, and no other material's, passivant's or step's energy was checked. This stack's HSE06 barrier for holes from Si into amorphous SiO₂, as a mean over its interfaces, is 0.73 eV (16%) under the median of 4 laboratories' measurements. This stack's HSE06 barrier for electrons from the valence edge of Si into amorphous SiO₂, as a mean over its interfaces, is 0.51 eV (12%) under the median of 2 laboratories' measurements. In 162 cases drawn at random, a wider search from another seed found a top over 0.1 eV lower in r²SCAN for 11, by up to 1.05 eV (65% of its barrier). In 124 cases, VASP's r²SCAN barrier on the same structures differed by 0.01 eV on average (0.9%). A site alone was relaxed once from the clean stack's structure, with no search for lower forms. ", "notes": ["In HSE06 and r²SCAN H259 starts on Si146 alone, and not midway in a bond.", "In HSE06 and r²SCAN the program warned that an end may lie above its minimum, which would make the barrier from it too low.", "In HSE06 the path passes a well of at least 0.21 eV, so it is more than one step, and only one of its tops was climbed.", "In HSE06 the path dips at least 0.19 eV under its end on that side of the top, so the barrier from that dip is higher.", "The two paths differ in whether Si126–Si133 changes, so some of the functionals' spread may come from that."], "conventions": "The reaction energy is the end's less the start's. Each is this route's own local minimum, with the reactants or the products side by side, and their lowest form can lie well under it. Atoms keep their numbers in the clean stack, but for added ones and the site's own H, which follow those, and z runs across the layers. Each near atom is given in one periodic image, so a bond may cross the cell's edge. An IAO charge is an atom's charge in our DFT code's intrinsic atomic orbitals. This thin cell's gap is wider than the bulk's, so it can hold a carrier on atoms that it would leave in a thick layer.", "bonds_in_HSE06": {"broken": ["Si126–Si133", "Si133–H258", "Si146–H259"], "formed": ["H258–H259"]}, "barrier_eV": {"HSE06": 1.21, "HISS": 1.4, "r²SCAN": 1.14}, "reverse_barrier_eV": {"HSE06": 0.35, "HISS": 0.44, "r²SCAN": 0.26}, "reaction_energy_eV": {"HSE06": 0.86, "HISS": 0.96, "r²SCAN": 0.88}, "eV over the neutral dangling bond alone, H₂ in the gas and an electron at the conduction edge of Si": {"start": {"HSE06": 0.06, "HISS": 0.02, "r²SCAN": 0.11}, "top": {"HSE06": 1.27, "HISS": 1.42, "r²SCAN": 1.25}, "end": {"HSE06": 0.92, "HISS": 0.98, "r²SCAN": 0.99}}, "agreement_of_the_functionals": {"spread_of_the_barrier": "0.26 eV, or 21% of HSE06's barrier", "all_give_the_reaction_energy_one_sign": true}, "paths": {"HSE06": {"distance_along_it_angstrom": [0.0, 0.78, 1.5, 2.66, 3.59, 4.88, 6.31], "uncorrected_energy_eV": [0.0, 0.28, 1.23, 0.88, 0.69, 0.9, 0.88], "lengths_angstrom": {"Si126–Si133": [2.43, 2.45, 2.52, 2.73, 2.71, 2.74, 2.76], "Si126–H259": [2.46, 2.49, 2.57, 3.21, 3.92, 2.95, 2.5], "Si133–H258": [1.47, 1.47, 1.71, 2.21, 2.36, 2.21, 2.24], "Si146–H259": [1.61, 1.59, 1.93, 2.65, 3.17, 2.55, 2.68], "H258–H259": [2.22, 1.74, 0.96, 0.75, 0.75, 0.75, 0.75]}}, "r²SCAN": {"distance_along_it_angstrom": [0.0, 0.68, 1.54, 2.34, 2.91, 3.88, 4.68], "uncorrected_energy_eV": [0.0, 0.16, 1.16, 0.91, 0.86, 0.9, 0.89], "lengths_angstrom": {"Si126–H259": [2.49, 2.53, 2.61, 2.93, 3.29, 2.73, 2.54], "Si133–H258": [1.48, 1.47, 1.72, 2.11, 2.18, 2.15, 2.23], "Si146–H259": [1.6, 1.59, 1.94, 2.48, 2.71, 2.53, 2.67], "H258–H259": [2.24, 1.9, 0.94, 0.76, 0.75, 0.75, 0.75]}}}, "hydrogen's_vibrations_in_r²SCAN": {"moving_atoms_with_all_others_held": ["H258", "H259"], "harmonic_modes_per_cm": {"start": [748, 779, 875, 1093, 1551, 2210], "top": ["421i", 530, 820, 1106, 1297, 1779], "end": [303, 527, 596, 668, 710, 4140]}, "zero_point_energy_to_add_eV": {"barrier": {"H": -0.107, "D": -0.076}, "reverse_barrier": {"H": -0.088, "D": -0.062}, "reaction_energy": {"H": -0.019, "D": -0.014}}}, "rates": {"about": "Estimates as (kT/h) exp(−barrier/kT), with any zero-point term above, and with no entropy or tunnelling. They are for atoms that already lie as at that end, so the supply of a reactant isn't in them. A barrier under 0.15 eV has none, nor has a path with no top between its ends, or an end that is held or that lies over a dip. The isotope ratio is from the harmonic partition functions of the modes above. An error of 0.1 eV is a factor of 18 at 125 °C, and of 6 at 400 °C.", "forward at 125 °C": {"log10_per_second": {"HSE06": -1.0, "HISS": -3.4, "r²SCAN": -0.2}, "spread_in_decades": 3.2, "rate_over_that_with_D_for_every_moving_H": 2.5}, "forward at 400 °C": {"log10_per_second": {"HSE06": 4.9, "HISS": 3.5, "r²SCAN": 5.4}, "spread_in_decades": 1.9, "rate_over_that_with_D_for_every_moving_H": 1.8}, "reverse at 125 °C": {"log10_per_second": {"r²SCAN": 10.7}, "rate_over_that_with_D_for_every_moving_H": 3.1}, "reverse at 400 °C": {"log10_per_second": {"r²SCAN": 11.9}, "rate_over_that_with_D_for_every_moving_H": 2.3}}, "electrons_in_HSE06": {"gap of Si, eV": 1.13, "start": {"iao_charges": {"H258": -0.15, "H259": -0.28, "Si133": 1.12, "Si126": -0.17, "Si146": 1.3}, "localised orbitals over the valence edge of Si": [{"eV": 0.23, "spin": "both", "filling": 1.0, "largest_shares": {"Si126": 0.22, "H259": 0.21, "Si146": 0.1, "Si117": 0.07}}]}, "top": {"iao_charges": {"H258": 0.01, "H259": -0.18, "Si133": 0.87, "Si126": -0.21, "Si146": 1.35}, "localised orbitals over the valence edge of Si": [{"eV": 0.98, "spin": "both", "filling": 1.0, "largest_shares": {"Si133": 0.2, "Si126": 0.16, "H259": 0.16, "H258": 0.13}}]}, "end": {"iao_charges": {"H258": 0.01, "H259": 0.0, "Si133": 0.72, "Si126": -0.25, "Si146": 1.42}, "localised orbitals over the valence edge of Si": [{"eV": 0.75, "spin": "both", "filling": 1.0, "largest_shares": {"Si133": 0.34, "Si126": 0.2, "Si116": 0.06, "O234": 0.05}}]}}, "ends_in_HSE06": {"start": [{"atom": "H258", "bonds_angstrom": {"Si133": 1.475}}, {"atom": "H259", "bonds_angstrom": {"Si146": 1.61}}, {"atom": "Si133", "bonds_angstrom": {"H258": 1.475, "O234": 1.65, "O215": 1.675, "Si126": 2.434}, "bond_angles_degrees": [102.5, 106.0, 106.3, 108.3, 115.5, 117.1]}, {"atom": "Si126", "bonds_angstrom": {"Si146": 2.344, "Si116": 2.392, "Si117": 2.415, "Si133": 2.434}, "bond_angles_degrees": [87.8, 100.9, 106.4, 117.4, 118.3, 123.1]}, {"atom": "Si146", "bonds_angstrom": {"H259": 1.61, "O244": 1.651, "O220": 1.674, "O209": 1.712, "Si126": 2.344}}], "end": [{"atom": "H258", "bonds_angstrom": {"H259": 0.752}}, {"atom": "H259", "bonds_angstrom": {"H258": 0.752}}, {"atom": "Si133", "bonds_angstrom": {"O234": 1.693, "O215": 1.693}, "bond_angles_degrees": [101.5]}, {"atom": "Si126", "bonds_angstrom": {"Si146": 2.346, "Si116": 2.399, "Si117": 2.434}, "bond_angles_degrees": [100.0, 103.1, 103.3]}, {"atom": "Si146", "bonds_angstrom": {"O209": 1.619, "O244": 1.628, "O220": 1.641, "Si126": 2.346}, "bond_angles_degrees": [104.7, 105.5, 107.4, 108.2, 110.6, 119.7]}]}, "near_atoms_in_HSE06_angstrom": {"start": {"H259": [-0.07, 0.13, -0.25], "H258": [1.81, -0.54, 0.74], "Si146": [0.32, 1.63, -0.7], "O220": [-1.21, 2.12, -0.21], "Si133": [1.8, -1.33, -0.5], "O244": [1.38, 1.9, 0.54], "Si126": [1.28, 0.22, -2.3], "O233": [-2.4, 0.1, 1.16], "Si162": [-2.0, 1.66, 1.1], "O234": [0.77, -2.61, -0.29], "Si1": [-2.6, -1.39, 0.62], "O243": [-1.44, -2.39, 1.17], "O254": [-2.61, -1.37, -1.0], "O197": [-1.12, 1.92, 2.43], "Si9": [-0.16, -3.34, 0.81], "O209": [0.57, 3.05, -1.62], "Si116": [-0.61, -0.24, -3.69], "Si127": [-2.29, -1.62, -2.59], "Si140": [2.49, 2.85, 1.17], "O215": [3.34, -1.98, -0.53], "O246": [0.72, -3.78, 2.12], "O211": [4.39, 0.35, -0.71], "Si117": [2.97, 1.17, -3.75], "Si153": [4.72, -1.17, -0.34], "O224": [2.29, 4.38, 0.65], "Si155": [0.05, 4.26, -2.52], "O256": [2.36, -3.18, -3.45]}, "top, those over 0.1 Å from the start": {"H259": [0.0, 0.0, 0.0], "H258": [0.78, -0.35, 0.42], "Si146": [0.38, 1.72, -0.79], "O220": [-1.16, 1.99, -0.26], "Si133": [1.88, -1.41, -0.36], "Si126": [1.2, 0.09, -2.27], "O234": [0.89, -2.76, -0.3], "O215": [3.43, -2.04, -0.35], "Si117": [2.88, 1.16, -3.67]}, "end, those over 0.1 Å from the start": {"H259": [-0.54, -0.66, -0.67], "H258": [-0.2, -0.66, 0.0], "Si146": [0.47, 1.81, -0.86], "O220": [-1.05, 1.74, -0.24], "Si133": [1.9, -1.44, -0.05], "O244": [1.46, 1.91, 0.43], "Si126": [1.24, 0.09, -2.26], "O233": [-2.32, -0.05, 1.25], "Si162": [-1.92, 1.5, 1.09], "O234": [0.96, -2.84, -0.17], "Si1": [-2.58, -1.51, 0.64], "O243": [-1.4, -2.53, 1.11], "Si9": [-0.11, -3.5, 0.84], "O209": [0.53, 3.24, -1.62], "O215": [3.46, -2.06, -0.27], "O246": [0.68, -3.94, 2.2], "Si117": [2.86, 1.21, -3.68], "Si153": [4.8, -1.18, -0.26], "Si155": [0.02, 4.36, -2.67]}}, "run_times": ["r²SCAN relaxation in our DFT code (257 atoms): 65 s on 16 vCPUs (AMD EPYC).", "r²SCAN single point with a search for lower states in our DFT code, 5 runs (256 to 258 atoms): 113 to 439 s each on 16 vCPUs (AMD EPYC, Intel Xeon 6975P-C).", "sketches of the reaction's routes from a model of springs: 4 s on 2 vCPUs (AMD EPYC).", "searches for saddles and their ends with a learned potential, and not DFT (258 atoms): 122 s on one shared H100.", "r²SCAN single point in our DFT code, 2 runs (258 atoms): 36 to 40 s each on 16 vCPUs (AMD EPYC).", "r²SCAN relaxation of a reaction's end in our DFT code, 3 runs (256 to 258 atoms): 90 to 191 s each on 16 vCPUs (AMD EPYC).", "search of the reaction's routes with the learned potential PET-MAD (258 atoms): 712 s on 16 vCPUs (AMD EPYC).", "r²SCAN elastic band in our DFT code (258 atoms): 1,053 s on 16 vCPUs (Intel Xeon 6975P-C).", "HSE06 relaxation in our DFT code (257 atoms): 22 s on one H200.", "HSE06 single point with a search for lower states in our DFT code (257 atoms): 37 s on one H200.", "HSE06 relaxation of a reaction's end in our DFT code, 2 runs (258 atoms): 365 to 712 s each on 16 vCPUs (Intel Xeon).", "HSE06 elastic band in our DFT code (258 atoms): 4,598 s on 32 vCPUs (Intel Xeon).", "HSE06 single point with a search for lower states in our DFT code, 3 runs (258 atoms): 603 to 1,043 s each on 32 vCPUs (AMD EPYC, Intel Xeon).", "HSE06 relaxation of a reaction's end in our DFT code (256 atoms): 26 s on one H100.", "HSE06 single point with a search for lower states in our DFT code (256 atoms): 44 s on one H100.", "HISS single point with a search for lower states in our DFT code, 3 runs (258 atoms): 622 to 841 s each on 32 vCPUs (AMD EPYC, Intel Xeon).", "HISS single point with a search for lower states in our DFT code (257 atoms): 46 s on one H200.", "HISS single point with a search for lower states in our DFT code (256 atoms): 62 s on one H100.", "r²SCAN displacements of hydrogen in our DFT code, 3 runs (258 atoms): 468 to 675 s each on 16 vCPUs (AMD EPYC 9755, Intel Xeon 6975P-C)."]}